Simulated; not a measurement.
{"formula": "Rb2NbBr2Cl4", "space_group": "I4/mmm", "property": "band gap", "method": {"name": "HSE06, without phonons or spin–orbit coupling", "program": "dft", "known_error": "In our one test on a magnet of a 4d or 5d metal HSE06's gap was about 2 eV wider than the measured one, and in 44 magnetic insulators of 3d metals it missed by 0.7 eV on average."}, "notes": ["The least direct gap is taken within one spin.", "An atomic sphere holds only a third to three quarters of a 4d or 5d ion's spin.", "Coordinates of k are in the reciprocal axes of the conventional cell.", "The remaining notes are on the crystal's structure and ground state.", "r²SCAN+rVV10 can choose the wrong magnetic order, or give one to a crystal that really has none."], "caution": "The crystal's structure or ground state is in some doubt; see the notes after the results.", "structure": {"cell": {"a": 7.109, "c": 10.372}, "sites": [["Rb", "4d", 0, 0.5, 0.25], ["Nb", "2a", 0, 0, 0], ["Br", "4e", 0, 0, 0.2505], ["Cl", "8h", 0.2397, 0.2397, 0]], "relaxed_in": "r²SCAN+rVV10", "starting_structure": "a calculated one from the Alexandria database"}, "values": {"band_gap_eV": 1.23, "gap_type": "indirect", "valence_top_at": "zone-boundary point k = (0, 0, 1)", "conduction_bottom_at": "Γ", "least_direct_gap_eV": 1.33, "least_direct_gap_at": "zone-boundary point k = (0, 0, 1)", "sizes_of_the_largest_moments_within_atomic_spheres_μB": {"Nb": 0.64}}, "ground_state": {"method": "r²SCAN+rVV10", "program": "dft", "energy_above_hull_meV_per_atom": 0, "band_gap_eV": 0.13, "magnetic_order": "ferromagnetic", "kind_of_order_is_decided_in_this_method": false}, "notes_on_the_results": {"notes": ["Both edges belong to the majority spin.", "The remaining notes are on the crystal's structure and ground state.", "The magnetic order is undecided, since the lowest states are too close to rank with confidence.", "A distortion to a lower symmetry strains the crystal by up to 0.4% and shifts atoms by up to 0.01 Å, which is averaged out in the structure that is given."]}, "run_times": {"this_property": ["HSE06 single point with band energies, 2 runs (9 atoms, 3×3×3 k-mesh, spin-polarised): 13 s (bands at 5 k-points) and 26 s (bands at 4 k-points) on 16 vCPUs."]}}